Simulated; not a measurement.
{"formula": "Li2Cu2IrO6", "space_group": "C2/m", "property": "effective masses", "method": {"name": "r²SCAN without spin–orbit coupling or phonons, as the bare bands' conductivity masses, averaged over each edge's carriers at 300 K", "program": "The DFT code and BoltzTraP2 26.3.1"}, "notes": ["A carrier's mass is the harmonic mean over directions.", "The distance to the next band is the least at one k-point, among the states within 0.1 eV of the edge.", "Spin–orbit coupling on its heavy atoms can change the masses markedly.", "The moments are held in their order, which a real crystal may have lost at 300 K. Another order, even of nearly the same energy, can halve or double a heavy mass.", "The remaining notes are on the crystal's structure and ground state.", "r²SCAN binds monovalent Cu in oxides too weakly against divalent Cu and the metal, by about 0.1 eV for each Cu atom in our test against measurement. So it makes Cu₂O unstable against CuO and Cu, though the real one is stable.", "With spin–orbit coupling a gap in r²SCAN is usually too narrow, so it needn't be nearer the real one than the gap without.", "The magnetic orders were compared without spin–orbit coupling, which is strong on Ir, and can change which is lowest.", "r²SCAN can choose the wrong magnetic order, or give one to a crystal that really has none."], "caution": "Some of these results are doubtful; see the notes after them.", "values": {"electron_mass_mₑ": 3.7, "electron_masses_by_direction_mₑ": {"at 9° from a": 2.4, "at 9° from the normal to the ab plane": 5.0, "along b": 5.3}, "electron_density_of_states_mass_mₑ": 3.8, "effective_density_of_conduction_states_at_300_K_per_cm3": 1.8e+20, "distance_to_the_next_conduction_band_of_its_spin_eV": 0.09, "hole_mass_mₑ": 2.8, "hole_masses_by_direction_mₑ": {"along b": 1.5, "at 10° from the normal to the ab plane": 4.7, "at 10° from a": 5.9}, "hole_density_of_states_mass_mₑ": 3.3, "effective_density_of_valence_states_at_300_K_per_cm3": 1.5e+20, "distance_to_the_next_valence_band_of_its_spin_eV": 0.12}, "structure": {"cell": {"a": 5.576, "b": 8.539, "c": 5.277, "beta": 115.89}, "sites": [["Li", "4g", 0, 0.1835, 0], ["Cu", "4h", 0, 0.3378, 0.5], ["Ir", "2c", 0, 0, 0.5], ["O", "4i", 0.2331, 0, 0.3064], ["O", "8j", 0.2091, 0.1685, 0.7375]], "relaxed_in": "r²SCAN", "starting_structure": "a calculated one, made by putting other elements into a structure from the Materials Project or the Crystallography Open Database and relaxing it with the learned potential PET-OMat"}, "ground_state": {"method": "r²SCAN", "program": "dft", "energy_above_hull_meV_per_atom": 60, "magnetic_order": "antiferromagnetic"}, "notes_on_the_results": {"notes": ["The gap of these bands, 0.39 eV, is well under HSE06's, 1.63, but HSE06 can overstate the gaps of such compounds, so either may be the nearer.", "The real crystal may be a metal, without these band edges.", "The magnetic cell is twice as large as the crystal's primitive cell. That folds the bands, so the next band can be the same one, brought from another wavevector.", "The remaining notes are on the crystal's structure and ground state.", "Without a U, the gap in r²SCAN of a compound with moments on an open d shell can be several times too narrow."], "on_the_method": {"known_error": "We have no test on magnets or on bands as narrow as its electrons', whose masses depend strongly on the functional, and whose real carriers often hop as small polarons."}}, "run_times": {"this_property": ["r²SCAN single point with band energies, 5 runs (22 atoms, 256 k-points, spin-polarised): from 35 s (bands at 119 k-points) to 70 s (bands at 320 k-points) on 16 vCPUs (Intel Xeon), summing to 4.1 min.", "BoltzTraP2, band interpolation and Boltzmann transport (22 atoms, 14 bands, 452 irreducible k-points): 11 s on 4 vCPUs (AMD EPYC).", "Together these used 66 vCPU-minutes."]}}